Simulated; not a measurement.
{"formula": "Bi2WO6", "space_group": "C2/m", "property": "surface energy and band edges", "of": {"face": "(2 0 -1)", "termination": "O, with O at 0.47 Å and Bi at 1.39 Å beneath it as cut"}, "method": {"name": "r²SCAN on a slab, with HSE06 for the band edges that are marked so", "program": "dft", "known_error": "In our tests on ten faces, ionisation energies were on average 0.4 eV off in HSE06 and 0.8 in r²SCAN, and up to 1.1 and 1.7 too low (MgO), and seven faces' affinities 0.3 and 0.4 eV off on average, and up to 0.9 and 1.2; the surface energy is untested."}, "notes": ["The band edges are the crystal's own, and leave out the face's states in the gap.", "The cut breaks 15.3 Bi–O (2.30 to 2.68 Å) bonds per nm², for the two new faces together.", "The slab is bare and stoichiometric. A learned potential (PET-OMat) chose its cut and starting positions, from which r²SCAN relaxed it, with its middle held. A reconstruction may have been missed.", "The remaining notes are on the crystal's structure and ground state.", "A real form can lie above another if it is made at high pressure or temperature. DFT can also misrank two forms, as r²SCAN puts rutile above anatase, and hcp Co above bcc.", "With spin–orbit coupling a gap in r²SCAN is usually too narrow, so it needn't be nearer the real one than the gap without."], "caution": "Some of these results are doubtful; see the notes after them.", "structure": {"cell": {"a": 16.205, "b": 3.809, "c": 8.247, "beta": 102.09}, "sites": [["Bi", "4i", 0.167, 0, 0.07], ["Bi", "4i", 0.1798, 0, 0.6034], ["W", "4i", 0.4967, 0, 0.2961], ["O", "4i", 0.0062, 0, 0.6851], ["O", "4i", 0.2318, 0, 0.3647], ["O", "4i", 0.2526, 0, 0.8819], ["O", "4i", 0.3917, 0, 0.1615], ["O", "4i", 0.4219, 0, 0.4898], ["O", "4i", 0.4289, 0, 0.8329]], "relaxed_in": "r²SCAN", "starting_structure": "a calculated one from the Materials Project", "slab": {"atoms": 54, "thickness_A": 19.1, "surface_cell": {"a": 3.81, "b": 10.45, "gamma": 79.5}}}, "values": {"surface_energy_J_per_m2": 0.54, "ionisation_energy_eV": 6.94, "electron_affinity_eV": 4.54, "ionisation_energy_hse06_eV": 7.48, "electron_affinity_hse06_eV": 4.27, "gap_at_face_eV": 2.19, "filled_surface_states_above_valence_top_eV": 0.21, "tensile_surface_stress_averaged_over_directions_N_per_m": 0.3, "outer_atoms_move_out_from_slab_middle_A": {"O": 0.04}}, "ground_state": {"method": "r²SCAN", "program": "dft", "energy_above_hull_meV_per_atom": 22, "magnetic_order": "none"}, "notes_on_the_results": {"notes": ["The surface stress isn't converged with thickness: a thinner slab gives 0.0 N/m.", "The values leave out spin–orbit coupling, which takes the crystal's gap from 2.40 to 2.30 eV, and can move both band edges.", "Another cut of this face gives 0.54 J/m².", "The remaining notes are on the crystal's structure and ground state.", "The crystal lies 22 meV per atom above another structure of this formula, a measured one (COD 2108252) in space group Pca2_1.", "Without spin–orbit coupling, a wide gap in r²SCAN of an oxide of Bi is typically within about 10% of the measured edge of absorption."]}, "run_times": {"this_property": ["The learned potential PET-OMat, first guess at the structure, which DFT may not use (18 atoms): 11 s on 4 vCPUs (AMD EPYC).", "The learned potential PET-OMat, screening and relaxations of candidate slabs, 3 runs (at most 128 atoms): from 2.0 min (1 face) to 14 min (13 faces) on 16 vCPUs (Intel Xeon), summing to 19 min.", "r²SCAN relaxation in a fixed cell, 8 runs (cell with vacuum): from 18 s (36 atoms, 10 k-points, 12 steps) to 1.9 min (162 atoms, 2 k-points, 10 steps) on 16 vCPUs (AMD EPYC), summing to 6.6 min.", "r²SCAN single point, 7 runs: from 10 s (18 atoms, 54 k-points) to 42 s (36 atoms, 12 k-points, cell with vacuum) on 4 vCPUs (AMD EPYC), summing to 3.2 min.", "r²SCAN single point, 8 runs: from 9 s (18 atoms, 78 k-points) to 64 s (162 atoms, 6 k-points, cell with vacuum) on 16 vCPUs (AMD EPYC), summing to 3.8 min.", "r²SCAN single point with band energies, 4 runs (cell with vacuum): from 31 s (54 atoms, 12 k-points, bands at 24 k-points) to 4.2 min (162 atoms, 6 k-points, bands at 17 k-points) on 16 vCPUs (AMD EPYC), summing to 6.4 min.", "r²SCAN single point with band energies, 2 runs (18 atoms, 36 k-points, bands at 1 k-point): 10 to 11 s each on 4 vCPUs (AMD EPYC).", "HSE06 single point with band energies (18 atoms, 36 k-points, bands at 2 k-points): 27 s on 16 vCPUs (AMD EPYC).", "HSE06 single point, 3 runs (36 atoms, 8 k-points, cell with vacuum): 6.7 to 12 min each on 16 vCPUs (AMD EPYC), summing to 27 min.", "HSE06 single point (108 atoms, 2 k-points, cell with vacuum): 25 min on 32 vCPUs (AMD EPYC).", "Together these used 30 vCPU-hours.", "These runs were for 4 cuts of its faces together."]}}